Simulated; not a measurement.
{"material": "Al₀.₁₈₇₅Ga₀.₈₁₂₅As/Ge on Ge(110)", "family": "junctions between semiconductors of different families", "design": {"substrate": "Ge", "face": "110", "first": "Al0.1875Ga0.8125As", "second": "Ge"}, "junction": "Al₀.₁₈₇₅Ga₀.₈₁₂₅As/Ge on Ge(110)", "substrate": "Ge", "face": "110", "method": "VASP. Each layer is strained to the substrate's lattice and relaxed in r²SCAN+rVV10. Its band edges are HSE06's, plus the shift that spin–orbit coupling gives the valence edge in r²SCAN. A superlattice of the two, relaxed in r²SCAN, lines them up. An alloy's conduction edge is the centre of its lowest unfolded valley. Its valence edge comes from the centre of its cell's three top levels, split again by the standard three-band formula, with its parents' calculated splitting under this strain and the cell's own strength of spin–orbit coupling.", "check_against_measurements": {"summary": "Against 14 measured junctions between families, the barrier for holes missed by 0.38 eV on average and by up to 0.75. Ten have germanium or its tin alloy as one side, six of them from one laboratory, and all ten steps came out too large in size. Only two join a III–V to a II–VI, and both came out about 0.2 eV too small. The other two, with silicon and copper chloride, came out 0.6 eV too small, and silicon-rich layers were left out of these rules after that was seen. Ten were measured on (001), where the offset depends on the interface's make-up, and all were calculated on (110). Barriers for electrons missed by 0.34 on average, their changes were no better than predicting none, and the gaps weren't scored.", "properties": {"barrier for holes": {"bar": "missed, with values 0.38 eV off on average against a bar of 0.34, though its error in a change is 0.17 where predicting no change has 0.49", "least_change_taken_as_resolved": "0.65 eV"}}, "failed": {"barrier for electrons": "an error in a change of 0.34 eV, against a bar of 0.17 and 0.33 for predicting no change"}}, "limits": "The atoms are at rest and the interfaces abrupt. Each layer is taken as coherent and uniform, whether or not it could be grown so. This method's gaps are mostly too small, by up to about 0.3 eV in cubic III–V compounds, 0.5 in cubic II–VI ones and 0.9 in ZnO, so it can close a narrow gap that is really open. Real interfaces between families mix and dope each other, which is left out. Against the centre of the top levels in cells of 256 atoms, in r²SCAN without spin–orbit coupling, an alloy's valence edge was mostly within 0.04 eV, but up to 0.12 too low in alloys of very unlike anions, whose highest, partly localised level lay up to 0.18 above it. The small cell also mixes the valleys, so the conduction edge can lie 0.3 eV above the cell's lowest level, and is then uncertain by about 0.1.", "definition": "A barrier is the step in energy that a carrier meets in passing from the first layer into the second, as the mean of the superlattice's two interfaces. For electrons it is the second layer's conduction edge less the first's, and for holes the first layer's valence edge less the second's.", "barriers_eV": {"HSE06": {"electrons": -0.099, "holes": -0.729}, "HSE06 with spin–orbit coupling": {"electrons": -0.099, "holes": -0.72}}, "alignment_as_calculated": "of type I, with both carriers in the second layer, though its smaller barrier is near enough to zero for the method's error to change the type", "first_layer": {"material": "Al0.1875Ga0.8125As", "cell": "one special quasirandom structure of 32 atoms", "unstrained_a_by_Vegards_law_A": 5.654, "mean_strain_in_plane_percent": -0.07, "strain_along_growth_axis_percent": 0.04, "mean_tensile_stress_in_plane_GPa": -0.1, "mean_bond_lengths_A": {"Al–As": 2.446, "Ga–As": 2.448}, "band_gap_eV": {"HSE06": 1.641, "HSE06 with spin–orbit coupling": 1.536}, "HSE06_valleys_above_conduction_edge_eV": {"Γ": [0.0], "L": [0.28, 0.28, 0.28, 0.28], "Δ": [0.42, 0.42, 0.4], "X": [0.42, 0.42, 0.41]}, "splitting_of_top_two_valence_bands_from_its_parents_under_this_strain_eV": 0.006, "small_cells_own_highest_level_above_the_valence_edge_eV": 0.001, "structure_before_relaxing": {"cell_A": [[7.99, 0.0, 0.0], [0.0, 11.3, 0.0], [0.0, 0.0, 7.999]], "symbols": ["Al", "As", "Ga", "As", "Ga", "As", "Ga", "As", "Al", "As", "Ga", "As", "Ga", "As", "Ga", "As", "Ga", "As", "Ga", "As", "Ga", "As", "Ga", "As", "Al", "As", "Ga", "As", "Ga", "As", "Ga", "As"], "positions_A": [[0.0, 0.0, 1.0], [0.0, 1.412, 3.0], [1.998, 2.825, 3.0], [1.998, 4.238, 1.0], [0.0, 0.0, 5.0], [0.0, 1.412, 6.999], [1.998, 2.825, 6.999], [1.998, 4.238, 5.0], [0.0, 5.65, 1.0], [0.0, 7.062, 3.0], [1.998, 8.475, 3.0], [1.998, 9.888, 1.0], [0.0, 5.65, 5.0], [0.0, 7.062, 6.999], [1.998, 8.475, 6.999], [1.998, 9.888, 5.0], [3.995, 0.0, 1.0], [3.995, 1.412, 3.0], [5.993, 2.825, 3.0], [5.993, 4.238, 1.0], [3.995, 0.0, 5.0], [3.995, 1.412, 6.999], [5.993, 2.825, 6.999], [5.993, 4.238, 5.0], [3.995, 5.65, 1.0], [3.995, 7.062, 3.0], [5.993, 8.475, 3.0], [5.993, 9.888, 1.0], [3.995, 5.65, 5.0], [3.995, 7.062, 6.999], [5.993, 8.475, 6.999], [5.993, 9.888, 5.0]]}, "structure_after_relaxing": {"cell_A": [[7.99, 0.0, 0.0], [0.0, 11.3, 0.0], [0.0, 0.0, 7.999]], "symbols": ["Al", "As", "Ga", "As", "Ga", "As", "Ga", "As", "Al", "As", "Ga", "As", "Ga", "As", "Ga", "As", "Ga", "As", "Ga", "As", "Ga", "As", "Ga", "As", "Al", "As", "Ga", "As", "Ga", "As", "Ga", "As"], "positions_A": [[-0.0, 0.0, 1.0], [-0.0, 1.411, 2.999], [1.998, 2.824, 3.003], [1.998, 4.237, 1.0], [0.0, 0.004, 4.999], [0.0, 1.411, 7.0], [1.998, 2.824, 6.996], [1.999, 4.24, 4.999], [-0.0, 5.645, 1.0], [-0.0, 7.062, 2.997], [2.0, 8.477, 3.005], [1.996, 9.886, 1.0], [-0.0, 5.655, 4.999], [-0.0, 7.062, 7.002], [2.0, 8.477, 6.994], [1.997, 9.891, 4.999], [3.995, -0.004, 1.0], [3.995, 1.41, 3.001], [5.992, 2.824, 3.003], [5.993, 4.237, 1.0], [3.995, 0.001, 4.999], [3.995, 1.41, 6.998], [5.992, 2.824, 6.996], [5.991, 4.24, 4.999], [3.995, 5.645, 1.0], [3.995, 7.06, 2.998], [5.991, 8.477, 3.005], [5.995, 9.886, 1.0], [3.995, 5.655, 4.999], [3.995, 7.06, 7.0], [5.991, 8.477, 6.994], [5.993, 9.891, 4.999]]}}, "second_layer": {"material": "Ge", "cell": "four atoms", "unstrained_a_by_Vegards_law_A": 5.65, "mean_strain_in_plane_percent": 0.0, "strain_along_growth_axis_percent": -0.0, "mean_tensile_stress_in_plane_GPa": -0.1, "mean_bond_lengths_A": {"Ge–Ge": 2.447}, "band_gap_eV": {"HSE06": 0.812, "HSE06 with spin–orbit coupling": 0.716}, "HSE06_valleys_above_conduction_edge_eV": {"L": [-0.0, -0.0, 0.0, 0.0], "Γ": [0.09], "Δ": [0.24, 0.24, 0.24], "X": [0.44, 0.44, 0.44]}, "r2SCAN_splitting_of_top_two_valence_bands_eV": 0.0, "structure_before_relaxing": {"cell_A": [[3.995, 0.0, 0.0], [0.0, 5.65, 0.0], [0.0, 0.0, 3.995]], "symbols": ["Ge", "Ge", "Ge", "Ge"], "positions_A": [[0.0, 0.0, 0.999], [0.0, 1.412, 2.996], [1.998, 2.825, 2.996], [1.998, 4.238, 0.999]]}, "structure_after_relaxing": {"cell_A": [[3.995, 0.0, 0.0], [0.0, 5.65, 0.0], [0.0, 0.0, 3.995]], "symbols": ["Ge", "Ge", "Ge", "Ge"], "positions_A": [[0.0, 0.0, 0.999], [0.0, 1.412, 2.996], [1.998, 2.825, 2.996], [1.998, 4.238, 0.999]]}}, "superlattice_before_relaxing": {"cell_A": [[7.99, 0.0, 0.0], [0.0, 11.3, 0.0], [0.0, 0.0, 31.979]], "symbols": ["Al", "As", "Ga", "As", "Ga", "As", "Ga", "As", "Al", "As", "Ga", "As", "Ga", "As", "Ga", "As", "Ga", "As", "Ga", "As", "Ga", "As", "Ga", "As", "Al", "As", "Ga", "As", "Ga", "As", "Ga", "As", "Al", "As", "Ga", "As", "Ga", "As", "Ga", "As", "Al", "As", "Ga", "As", "Ga", "As", "Ga", "As", "Ga", "As", "Ga", "As", "Ga", "As", "Ga", "As", "Al", "As", "Ga", "As", "Ga", "As", "Ga", "As", "Ge", "Ge", "Ge", "Ge", "Ge", "Ge", "Ge", "Ge", "Ge", "Ge", "Ge", "Ge", "Ge", "Ge", "Ge", "Ge", "Ge", "Ge", "Ge", "Ge", "Ge", "Ge", "Ge", "Ge", "Ge", "Ge", "Ge", "Ge", "Ge", "Ge", "Ge", "Ge", "Ge", "Ge", "Ge", "Ge", "Ge", "Ge", "Ge", "Ge", "Ge", "Ge", "Ge", "Ge", "Ge", "Ge", "Ge", "Ge", "Ge", "Ge", "Ge", "Ge", "Ge", "Ge", "Ge", "Ge", "Ge", "Ge", "Ge", "Ge", "Ge", "Ge", "Ge", "Ge"], "positions_A": [[0.0, 0.0, 1.0], [0.0, 1.411, 2.999], [1.998, 2.824, 3.003], [1.998, 4.237, 1.0], [0.0, 0.004, 4.999], [0.0, 1.411, 7.0], [1.998, 2.824, 6.996], [1.999, 4.24, 4.999], [0.0, 5.645, 1.0], [0.0, 7.062, 2.997], [2.0, 8.477, 3.005], [1.996, 9.886, 1.0], [0.0, 5.655, 4.999], [7.99, 7.062, 7.002], [2.0, 8.477, 6.994], [1.997, 9.891, 4.999], [3.995, 11.296, 1.0], [3.995, 1.41, 3.001], [5.992, 2.824, 3.003], [5.993, 4.237, 1.0], [3.995, 0.001, 4.999], [3.995, 1.41, 6.998], [5.992, 2.824, 6.996], [5.991, 4.24, 4.999], [3.995, 5.645, 1.0], [3.995, 7.06, 2.998], [5.991, 8.477, 3.005], [5.995, 9.886, 1.0], [3.995, 5.655, 4.999], [3.995, 7.06, 7.0], [5.991, 8.477, 6.994], [5.993, 9.891, 4.999], [0.0, 0.0, 8.999], [0.0, 1.411, 10.998], [1.998, 2.824, 11.002], [1.998, 4.237, 8.999], [0.0, 0.004, 12.998], [0.0, 1.411, 14.999], [1.998, 2.824, 14.995], [1.999, 4.24, 12.998], [0.0, 5.645, 8.999], [0.0, 7.062, 10.996], [2.0, 8.477, 11.004], [1.996, 9.886, 8.999], [0.0, 5.655, 12.998], [7.99, 7.062, 15.001], [2.0, 8.477, 14.993], [1.997, 9.891, 12.998], [3.995, 11.296, 8.999], [3.995, 1.41, 11.0], [5.992, 2.824, 11.002], [5.993, 4.237, 8.999], [3.995, 0.001, 12.998], [3.995, 1.41, 14.997], [5.992, 2.824, 14.995], [5.991, 4.24, 12.998], [3.995, 5.645, 8.999], [3.995, 7.06, 10.997], [5.991, 8.477, 11.004], [5.995, 9.886, 8.999], [3.995, 5.655, 12.998], [3.995, 7.06, 14.999], [5.991, 8.477, 14.993], [5.993, 9.891, 12.998], [7.99, 0.0, 16.997], [7.99, 1.412, 18.994], [1.998, 2.825, 18.994], [1.998, 4.238, 16.997], [7.99, 0.0, 20.992], [7.99, 1.412, 22.99], [1.998, 2.825, 22.99], [1.998, 4.238, 20.992], [7.99, 0.0, 24.987], [7.99, 1.412, 26.985], [1.998, 2.825, 26.985], [1.998, 4.238, 24.987], [7.99, 0.0, 28.982], [7.99, 1.412, 30.98], [1.998, 2.825, 30.98], [1.998, 4.238, 28.982], [7.99, 5.65, 16.997], [7.99, 7.062, 18.994], [1.998, 8.475, 18.994], [1.998, 9.888, 16.997], [7.99, 5.65, 20.992], [7.99, 7.062, 22.99], [1.998, 8.475, 22.99], [1.998, 9.888, 20.992], [7.99, 5.65, 24.987], [7.99, 7.062, 26.985], [1.998, 8.475, 26.985], [1.998, 9.888, 24.987], [7.99, 5.65, 28.982], [7.99, 7.062, 30.98], [1.998, 8.475, 30.98], [1.998, 9.888, 28.982], [3.995, 0.0, 16.997], [3.995, 1.412, 18.994], [5.993, 2.825, 18.994], [5.993, 4.238, 16.997], [3.995, 0.0, 20.992], [3.995, 1.412, 22.99], [5.993, 2.825, 22.99], [5.993, 4.238, 20.992], [3.995, 0.0, 24.987], [3.995, 1.412, 26.985], [5.993, 2.825, 26.985], [5.993, 4.238, 24.987], [3.995, 0.0, 28.982], [3.995, 1.412, 30.98], [5.993, 2.825, 30.98], [5.993, 4.238, 28.982], [3.995, 5.65, 16.997], [3.995, 7.062, 18.994], [5.993, 8.475, 18.994], [5.993, 9.888, 16.997], [3.995, 5.65, 20.992], [3.995, 7.062, 22.99], [5.993, 8.475, 22.99], [5.993, 9.888, 20.992], [3.995, 5.65, 24.987], [3.995, 7.062, 26.985], [5.993, 8.475, 26.985], [5.993, 9.888, 24.987], [3.995, 5.65, 28.982], [3.995, 7.062, 30.98], [5.993, 8.475, 30.98], [5.993, 9.888, 28.982]]}, "superlattice_after_relaxing": {"cell_A": [[7.99, 0.0, 0.0], [0.0, 11.3, 0.0], [0.0, 0.0, 31.979]], "symbols": ["Al", "As", "Ga", "As", "Ga", "As", "Ga", "As", "Al", "As", "Ga", "As", "Ga", "As", "Ga", "As", "Ga", "As", "Ga", "As", "Ga", "As", "Ga", "As", "Al", "As", "Ga", "As", "Ga", "As", "Ga", "As", "Al", "As", "Ga", "As", "Ga", "As", "Ga", "As", "Al", "As", "Ga", "As", "Ga", "As", "Ga", "As", "Ga", "As", "Ga", "As", "Ga", "As", "Ga", "As", "Al", "As", "Ga", "As", "Ga", "As", "Ga", "As", "Ge", "Ge", "Ge", "Ge", "Ge", "Ge", "Ge", "Ge", "Ge", "Ge", "Ge", "Ge", "Ge", "Ge", "Ge", "Ge", "Ge", "Ge", "Ge", "Ge", "Ge", "Ge", "Ge", "Ge", "Ge", "Ge", "Ge", "Ge", "Ge", "Ge", "Ge", "Ge", "Ge", "Ge", "Ge", "Ge", "Ge", "Ge", "Ge", "Ge", "Ge", "Ge", "Ge", "Ge", "Ge", "Ge", "Ge", "Ge", "Ge", "Ge", "Ge", "Ge", "Ge", "Ge", "Ge", "Ge", "Ge", "Ge", "Ge", "Ge", "Ge", "Ge", "Ge", "Ge"], "positions_A": [[0.0, -0.044, 1.003], [0.0, 1.327, 3.026], [2.0, 2.735, 3.014], [1.997, 4.183, 1.025], [0.0, -0.073, 5.022], [0.0, 1.338, 7.016], [1.998, 2.75, 6.999], [1.998, 4.164, 5.003], [0.0, 5.607, 1.004], [0.0, 6.981, 3.026], [2.0, 8.391, 3.01], [2.003, 9.838, 1.021], [0.0, 5.579, 5.022], [7.99, 6.989, 7.017], [1.999, 8.402, 6.997], [1.998, 9.815, 5.001], [3.995, 11.276, 0.972], [3.995, 1.324, 3.021], [5.991, 2.735, 3.014], [5.993, 4.183, 1.025], [3.995, -0.075, 5.018], [3.995, 1.336, 7.012], [5.992, 2.75, 6.999], [5.992, 4.164, 5.003], [3.995, 5.606, 1.002], [3.995, 6.977, 3.026], [5.99, 8.391, 3.01], [5.988, 9.838, 1.021], [3.995, 5.578, 5.023], [3.995, 6.987, 7.017], [5.991, 8.402, 6.997], [5.993, 9.815, 5.001], [-0.0, -0.076, 9.008], [-0.0, 1.335, 11.005], [1.998, 2.747, 10.99], [1.998, 4.165, 8.995], [-0.0, -0.086, 12.998], [-0.0, 1.371, 14.973], [1.998, 2.802, 15.02], [1.998, 4.154, 12.981], [0.0, 5.57, 9.008], [0.0, 6.986, 11.003], [1.999, 8.399, 10.991], [1.995, 9.813, 8.994], [-0.0, 5.564, 12.997], [7.99, 7.02, 14.972], [1.998, 8.451, 15.02], [1.997, 9.805, 12.981], [3.995, 11.221, 9.008], [3.995, 1.336, 11.005], [5.993, 2.747, 10.99], [5.993, 4.165, 8.995], [3.995, -0.087, 12.996], [3.995, 1.371, 14.972], [5.993, 2.802, 15.02], [5.992, 4.154, 12.981], [3.995, 5.57, 9.008], [3.995, 6.984, 11.004], [5.991, 8.399, 10.991], [5.995, 9.813, 8.994], [3.995, 5.564, 12.998], [3.995, 7.021, 14.973], [5.993, 8.451, 15.02], [5.993, 9.805, 12.981], [7.99, 0.025, 17.023], [7.99, 1.501, 18.98], [1.998, 2.914, 18.994], [1.998, 4.266, 16.962], [7.99, 0.078, 20.977], [7.99, 1.49, 22.977], [1.998, 2.903, 22.991], [1.998, 4.315, 20.994], [7.99, 0.08, 24.976], [7.99, 1.494, 26.971], [1.998, 2.907, 26.991], [1.998, 4.316, 24.989], [7.99, 0.097, 28.973], [7.99, 1.434, 31.015], [1.994, 2.846, 30.937], [1.999, 4.334, 28.986], [7.99, 5.675, 17.023], [7.99, 7.151, 18.981], [1.998, 8.564, 18.994], [1.998, 9.916, 16.962], [7.99, 5.728, 20.977], [7.99, 7.14, 22.977], [1.997, 8.553, 22.991], [1.997, 9.965, 20.994], [7.99, 5.729, 24.976], [7.99, 7.141, 26.973], [1.997, 8.556, 26.991], [1.997, 9.966, 24.99], [7.99, 5.747, 28.977], [7.99, 7.088, 31.018], [1.998, 8.497, 30.937], [1.996, 9.982, 28.987], [3.995, 0.025, 17.023], [3.995, 1.501, 18.981], [5.993, 2.914, 18.994], [5.993, 4.266, 16.962], [3.995, 0.078, 20.977], [3.995, 1.49, 22.978], [5.993, 2.903, 22.991], [5.993, 4.315, 20.994], [3.995, 0.079, 24.977], [3.995, 1.494, 26.973], [5.993, 2.907, 26.991], [5.992, 4.316, 24.989], [3.995, 0.09, 28.972], [3.995, 1.441, 31.005], [5.997, 2.846, 30.937], [5.992, 4.334, 28.986], [3.995, 5.675, 17.024], [3.995, 7.151, 18.981], [5.993, 8.564, 18.994], [5.993, 9.916, 16.962], [3.995, 5.728, 20.977], [3.995, 7.14, 22.977], [5.993, 8.553, 22.991], [5.993, 9.965, 20.994], [3.995, 5.73, 24.976], [3.995, 7.143, 26.972], [5.993, 8.556, 26.991], [5.993, 9.966, 24.99], [3.995, 5.748, 28.975], [3.995, 7.087, 31.016], [5.992, 8.497, 30.937], [5.995, 9.982, 28.987]]}, "run_times": ["r²SCAN+rVV10 relaxation of a strained layer in VASP, 2 runs (4 to 32 atoms): 65 to 1,074 s each on 16 vCPUs (AMD EPYC, Intel Xeon).", "r²SCAN and HSE06 levels of a strained layer in VASP, 2 runs (4 to 32 atoms): 246 to 1,748 s each on 16 vCPUs (AMD EPYC, Intel Xeon).", "r²SCAN levels of a strained layer, without and with spin–orbit coupling, in VASP, 2 runs (4 to 32 atoms): 62 to 593 s each on 16 vCPUs (AMD EPYC, Intel Xeon).", "r²SCAN relaxation of the superlattice in VASP (128 atoms): 1,685 s on 60 vCPUs (AMD EPYC)."]}